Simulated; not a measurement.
{"formula": "SrSn3O4", "space_group": "P-62c", "property": "Bader charges", "method": {"name": "r²SCAN, with Bader's analysis of the density", "program": "our DFT code", "known_error": "In our tests on over 100 crystals, our DFT code's and VASP's mean charges of an element differed by 0.01 e in the median, and by about 0.3 e at most, in perchlorates, where our DFT code's match a calculation with all the electrons."}, "notes": ["A Bader charge is not an oxidation state: in a salt it's usually smaller, and in an alloy it also counts how the atoms share the space.", "Our own script averages the atoms' charges, and gives any maximum of the density on a bond between two like atoms of a non-metal or metalloid to those atoms.", "The values leave out spin–orbit coupling.", "The remaining notes are on the crystal's structure and ground state.", "The gap in r²SCAN is typically 20 to 30% too narrow, by our tests."], "structure": {"cell": {"a": 7.501, "c": 5.97}, "sites": [["Sr", "2c", "1/3", "2/3", 0.25], ["Sn", "6h", 0.3423, 0.1632, 0.25], ["O", "2d", "2/3", "1/3", 0.25], ["O", "6g", 0.3898, 0, 0]], "relaxed_in": "r²SCAN", "starting_structure": "a calculated one, made by putting other elements into a structure from the Materials Project or the Crystallography Open Database and relaxing it with the learned potential PET-OMat"}, "values": {"mean_charges_e": {"Sr": 1.64, "Sn": 1.27, "O": -1.36}, "mean_basin_volumes_Å3": {"Sr": 18.0, "Sn": 23.5, "O": 14.2}}, "ground_state": {"method": "r²SCAN", "program": "our DFT code", "energy_above_hull_meV_per_atom": 72, "magnetic_order": "none"}, "run_times": {"this_property": ["Our DFT code, r²SCAN single point with Bader charges (16 atoms, 175 k-points): 18 s on 4 vCPUs (AMD EPYC)."]}}